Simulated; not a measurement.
{"formula": "SrGa2As2", "space_group": "P6_3/mmc", "property": "spin–orbit splittings at the band edges", "method": {"name": "r²SCAN with spin–orbit coupling", "program": "dft", "known_error": "In our tests on 11 semiconductors with no atom heavier than tellurium, r²SCAN's split-off energies were typically 5% under the measured ones (in Carrier and Wei, arXiv:cond-mat/0403409), while its gaps are usually too narrow, and its spin splittings have had only one test against measurement (Sakano et al., arXiv:1205.3005)."}, "notes": ["The bands, and so the gap, were made self-consistent with spin–orbit coupling, with no atom moved.", "The crystal has an inversion, which with time reversal keeps every level twofold, so no band's spins are split."], "caution": "The crystal's structure or ground state is in some doubt; see the notes after the results.", "values": {"r²SCAN_gap_without_the_coupling_eV": 0.15, "r²SCAN_gap_with_the_coupling_eV": 0.14, "valence_top_at": "Γ", "conduction_bottom_at": "Γ", "valence_spin_splitting_meV": 0, "valence_spin_splitting_coefficient_α_eV_Å": 0, "conduction_spin_splitting_meV": 0, "conduction_spin_splitting_coefficient_α_eV_Å": 0}, "structure": {"cell": {"a": 4.048, "c": 17.196}, "sites": [["Sr", "2a", 0, 0, 0], ["Ga", "4f", "1/3", "2/3", 0.1788], ["As", "4f", "1/3", "2/3", 0.6211]], "relaxed_in": "r²SCAN", "starting_structure": "a guess, made by putting other elements into another crystal's structure, and relaxing or resizing it with learned potentials"}, "ground_state": {"method": "r²SCAN", "program": "dft", "energy_above_hull_meV_per_atom": 13, "magnetic_order": "none"}, "notes_on_the_results": {"notes": ["Without the coupling, neither edge is a threefold level that lies clear of the other bands, so no split-off energy is given.", "The remaining notes are on the crystal's structure and ground state.", "The crystal lies 13 meV per atom above another structure of this formula, one from the Materials Project in space group P2/m.", "In r²SCAN, a gap as narrow as this crystal's is often half the real one, or less."]}, "run_times": {"this_property": ["r²SCAN+SOC single point with band energies (10 atoms, 98 k-points, with a search for the band edges over many further k-points): 15 s on 16 vCPUs (AMD EPYC)."]}}